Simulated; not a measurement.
{"material": "amorphous SiO₂/largely crystalline HfO₂ with an oxide layer of 75% Sr and 25% Li", "family": "dipole layers between amorphous silica and largely crystalline hafnia", "design": {"dopant": "Sr", "codopant": "Li", "share": 25}, "added_cations_1e14_per_cm2": {"Li": 1.81, "Sr": 5.44}, "method": "Learned potentials made this structure. NEP89 quenched the two films, and PET-MAD relaxed them, and then, with every mass set to 25 u, melted the middle of the stack at 5000 K, held it at 3200 K for 4.5 ps, cooled it to 1400 K in 9 ps and then to 100 K, and relaxed it. r²SCAN at 500 eV (PAW, Γ point, dipole correction) then relaxed it for up to 12 steps, towards 0.12 eV/Å. Atoms tagged 0 stayed where the potentials put them, and those tagged 2 moved as one body. The undoped stacks' and crystalline oxides' values were calculated beforehand in the DFT code, with the same PAW files. A threshold shift is the vacuum step of a blank, which is the same stack with a layer of HfO₂, less this stack's.", "check_against_measurements": "This method missed its check: for six elements, differences between mean shifts were 0.32 V off, where 0.25 was allowed and predicting no change gives 0.44. That supports a large change's direction, and not its size. The other quantities are unchecked. No measured shift was compared for Li. Measured with Sr alone, in other stacks: the most negative of five caps of unknown dose (Kirsch et al., Applied Physics Letters, 2008), whose shifts were 0.25 to 0.6 V in size (Sivasubramani et al., VLSI Symposium 2007).", "limits": "There is no silicon channel, gate metal or fixed charge, and the layer was put at the interface by hand. The potentials have no explicit long-range electrostatics. PET-MAD's energies favour large dipoles more than r²SCAN's do, so it probably exaggerates differences between layers. The slab's free faces can set its gap. The melt's height is fixed by an assumed volume for each oxide, which the added thickness mostly repeats.", "note": "This is one small glass. Its step scatters from glass to glass by 0.6 to 1.2 V, depending on the layer, so only the mean of many is a prediction. A state's shares are as the DFT code divides it among the atoms, and another division would give other shares.", "zero_of_the_shifts": "The blank only adds HfO₂ to HfO₂, which should shift nothing, yet its vacuum step lies 0.26 ± 0.05 V from that of the stack with no layer, for an unknown cause. So the zero of these shifts is unsure by about that much, and those from the blank were mostly more negative than the measured ones.", "threshold_shift_of_all_cells_V": {"mean": -1.219, "standard_error": 0.075, "cells": 128, "mean_from_the_stack_with_no_layer": -0.954}, "r2SCAN": {"vacuum_step_hafnia_less_silica_eV": -0.395, "slab_gap_eV": 4.072, "highest_filled_state_shares": {"O": 0.91, "Si": 0.0, "Hf": 0.04, "Sr": 0.05, "Li": 0.0}, "lowest_empty_state_shares": {"O": 0.65, "Si": 0.26, "Hf": 0.02, "Sr": 0.05, "Li": 0.02}, "threshold_shift_V": -1.125, "largest_force_left_eV_per_angstrom": 0.117, "dopants": {"Li": {"effective_coordination_number": 3.17, "oxygen_bond_angstrom": 1.942, "share_of_its_oxygens_on_Si": 0.5, "share_of_its_oxygens_on_Hf": 0.5}, "Sr": {"effective_coordination_number": 5.07, "oxygen_bond_angstrom": 2.497, "share_of_its_oxygens_on_Si": 0.52, "share_of_its_oxygens_on_Hf": 0.48}}, "Si_O_Si_bridges": 45, "oxygens_on_one_Si": 6, "O_O_bonds": 0}, "structure_from_the_learned_potentials": {"cell_angstrom": [10.5, 10.5, 29.0], "elements": "O Si O Si O O O Si O O Si Si O O Si Si O Si O Si O O O O O O Si O O Si Si O Si O O O O O O O O O Si O Si Si Si Si O O O O O O O O Si Si O O O O Si Si O O Si O O O O Si O O Hf O Hf O O O O O O O Hf Hf O Hf O O O O O O O O O O O Hf O Hf O O O Hf Hf O Hf O Hf O O O O Hf O O O O O Hf Hf Hf O Hf O Hf O O O O O Hf Hf O Hf Hf Hf O Hf O Hf O Sr O O Sr Sr O O O Sr O Li Sr O Sr Li", "tags": "100110101110011100010110001110011100100000011001011110001000101100111110121121111111111222122111222222212111222122212121222111112221211222211122111111111111111", "positions_angstrom": [[5.142, 1.289, 12.133], [8.084, 5.656, 6.74], [2.458, 1.23, 7.936], [0.165, 1.316, 12.116], [3.946, 5.782, 9.968], [4.621, 7.228, 5.645], [2.542, 3.277, 9.961], [8.967, 0.831, 7.324], [1.512, 7.041, 13.617], [5.727, 8.118, 10.548], [3.387, 4.455, 10.766], [7.81, 8.662, 6.941], [7.625, 8.585, 8.574], [8.386, 6.83, 10.932], [2.292, 6.654, 12.284], [6.593, 9.208, 9.697], [8.011, 5.58, 8.368], [2.859, 3.557, 5.907], [8.404, 7.239, 6.413], [8.022, 7.035, 12.524], [5.014, 1.647, 7.382], [8.156, 8.664, 12.763], [9.708, 2.285, 11.261], [6.356, 9.006, 6.309], [0.539, 3.223, 8.104], [4.599, 8.04, 8.108], [5.745, 2.558, 11.317], [9.026, 4.507, 10.548], [6.391, 6.77, 12.714], [5.016, 5.669, 6.059], [3.93, 6.607, 8.534], [7.306, 10.207, 10.819], [1.232, 7.395, 9.374], [2.466, 5.047, 11.977], [9.648, 1.973, 6.375], [4.716, 5.544, 7.636], [0.963, 0.55, 10.85], [10.43, 6.488, 9.092], [6.643, 5.344, 5.975], [5.637, 10.237, 8.898], [2.336, 6.854, 8.292], [2.965, 3.714, 7.518], [6.07, 1.26, 8.529], [7.162, 3.03, 11.911], [5.308, 7.841, 12.1], [10.417, 3.417, 6.585], [4.815, 8.59, 6.579], [8.579, 9.827, 11.753], [9.85, 0.458, 8.618], [9.613, 9.276, 10.675], [6.36, 0.626, 14.464], [1.238, 1.715, 13.189], [1.665, 7.279, 10.926], [3.967, 4.629, 5.312], [7.546, 1.38, 7.882], [0.984, 8.976, 9.184], [5.206, 0.254, 13.447], [3.644, 0.997, 6.794], [3.87, 9.921, 6.364], [9.304, 4.615, 6.355], [4.652, 3.74, 11.479], [1.226, 3.705, 5.603], [8.978, 5.88, 9.697], [8.767, 3.49, 11.807], [8.76, 9.914, 6.536], [3.258, 1.998, 5.547], [0.121, 10.152, 9.77], [5.407, 9.216, 12.912], [5.91, 2.261, 9.756], [9.085, 3.792, 13.323], [9.473, 0.284, 12.742], [2.073, 2.758, 8.47], [8.161, 4.492, 16.297], [3.213, 9.095, 21.866], [8.459, 3.889, 18.164], [8.444, 7.765, 20.017], [1.46, 7.981, 22.152], [1.258, 0.057, 19.248], [3.363, 10.144, 17.884], [1.498, 2.493, 20.023], [8.324, 8.803, 16.128], [6.622, 10.143, 17.908], [4.985, 2.433, 19.878], [6.863, 2.386, 17.891], [3.248, 1.032, 19.469], [3.067, 6.431, 19.565], [3.118, 7.604, 17.915], [10.211, 0.068, 23.255], [8.46, 4.165, 23.681], [4.959, 4.165, 23.688], [1.494, 7.794, 19.996], [8.462, 1.36, 23.63], [1.463, 9.419, 23.679], [4.951, 7.442, 19.913], [1.596, 3.916, 16.261], [3.508, 4.826, 18.469], [10.21, 9.095, 21.866], [8.459, 9.417, 23.681], [4.96, 6.608, 23.631], [3.212, 5.315, 23.257], [10.208, 1.318, 21.67], [3.213, 0.064, 23.258], [1.458, 6.609, 23.624], [8.547, 5.242, 19.723], [1.457, 1.361, 23.627], [10.211, 1.36, 19.592], [10.242, 6.451, 19.485], [8.41, 2.484, 20.043], [6.711, 0.066, 23.257], [3.213, 3.845, 21.866], [8.459, 2.73, 22.155], [8.701, 0.043, 19.26], [6.707, 3.846, 21.867], [3.212, 1.318, 21.675], [4.961, 9.416, 23.684], [1.469, 3.846, 18.196], [6.705, 6.569, 21.675], [5.212, 8.516, 16.184], [6.708, 9.097, 21.865], [1.394, 5.274, 19.763], [10.21, 6.568, 21.671], [8.459, 7.981, 22.155], [6.709, 5.314, 23.259], [1.589, 8.978, 18.007], [4.943, 3.373, 15.967], [8.349, 8.903, 18.1], [6.35, 4.882, 18.443], [4.965, 8.889, 18.141], [1.463, 4.167, 23.681], [3.212, 6.568, 21.673], [4.964, 1.359, 23.633], [10.16, 2.596, 18.031], [8.462, 6.606, 23.625], [4.96, 3.478, 17.91], [6.851, 6.37, 19.641], [10.212, 3.843, 21.866], [4.961, 7.978, 22.156], [1.462, 2.73, 22.153], [10.212, 5.315, 23.254], [10.224, 7.996, 18.087], [6.723, 1.084, 19.444], [4.985, 10.39, 19.767], [4.96, 2.728, 22.158], [6.709, 1.32, 21.673], [10.068, 8.758, 14.554], [3.681, 0.289, 13.966], [3.825, 7.294, 12.432], [7.068, 2.875, 14.882], [3.235, 8.529, 14.924], [6.82, 7.548, 18.05], [3.128, 2.314, 17.932], [8.78, 6.518, 13.817], [6.927, 6.716, 15.761], [10.256, 5.155, 17.889], [2.807, 1.043, 12.422], [10.316, 4.926, 15.04], [1.295, 9.301, 16.105], [2.836, 2.096, 15.456], [6.638, 9.883, 15.903]]}, "structure_after_r2SCAN": {"cell_angstrom": [10.5, 10.5, 29.0], "elements": "O Si O Si O O O Si O O Si Si O O Si Si O Si O Si O O O O O O Si O O Si Si O Si O O O O O O O O O Si O Si Si Si Si O O O O O O O O Si Si O O O O Si Si O O Si O O O O Si O O Hf O Hf O O O O O O O Hf Hf O Hf O O O O O O O O O O O Hf O Hf O O O Hf Hf O Hf O Hf O O O O Hf O O O O O Hf Hf Hf O Hf O Hf O O O O O Hf Hf O Hf Hf Hf O Hf O Hf O Sr O O Sr Sr O O O Sr O Li Sr O Sr Li", "tags": "100110101110011100010110001110011100100000011001011110001000101100111110121121111111111222122111222222212111222122212121222111112221211222211122111111111111111", "positions_angstrom": [[5.133, 1.263, 11.931], [8.084, 5.656, 6.74], [2.458, 1.23, 7.936], [0.176, 1.384, 12.04], [3.944, 5.766, 9.948], [4.621, 7.228, 5.645], [2.559, 3.253, 9.952], [8.967, 0.831, 7.324], [1.548, 7.035, 13.56], [5.747, 8.082, 10.482], [3.394, 4.441, 10.75], [7.81, 8.662, 6.941], [7.625, 8.585, 8.574], [8.359, 6.921, 10.808], [2.325, 6.629, 12.24], [6.603, 9.213, 9.69], [8.011, 5.58, 8.368], [2.859, 3.557, 5.907], [8.404, 7.239, 6.413], [8.06, 7.09, 12.405], [5.014, 1.647, 7.382], [8.142, 8.709, 12.71], [9.715, 2.286, 11.106], [6.356, 9.006, 6.309], [0.539, 3.223, 8.104], [4.599, 8.04, 8.108], [5.758, 2.587, 11.25], [9.048, 4.569, 10.549], [6.446, 6.776, 12.656], [5.016, 5.669, 6.059], [3.93, 6.607, 8.534], [7.318, 10.245, 10.772], [1.23, 7.398, 9.365], [2.436, 5.023, 11.93], [9.648, 1.973, 6.375], [4.716, 5.544, 7.636], [0.996, 0.558, 10.816], [10.43, 6.488, 9.092], [6.643, 5.344, 5.975], [5.637, 10.237, 8.898], [2.336, 6.854, 8.292], [2.965, 3.714, 7.518], [6.07, 1.26, 8.529], [7.188, 3.037, 11.828], [5.333, 7.805, 12.033], [10.417, 3.417, 6.585], [4.815, 8.59, 6.579], [8.576, 9.893, 11.737], [9.85, 0.458, 8.618], [9.628, 9.307, 10.689], [6.416, 0.67, 14.195], [1.282, 1.814, 13.062], [1.7, 7.292, 10.902], [3.967, 4.629, 5.312], [7.546, 1.38, 7.882], [0.984, 8.976, 9.184], [5.214, 0.26, 13.262], [3.644, 0.997, 6.794], [3.87, 9.921, 6.364], [9.304, 4.615, 6.355], [4.67, 3.765, 11.467], [1.226, 3.705, 5.603], [8.978, 5.91, 9.67], [8.794, 3.475, 11.727], [8.76, 9.914, 6.536], [3.258, 1.998, 5.547], [0.13, 10.158, 9.764], [5.396, 9.207, 12.775], [5.909, 2.344, 9.676], [9.18, 3.692, 13.236], [9.482, 0.368, 12.694], [2.073, 2.758, 8.47], [8.326, 4.628, 16.007], [3.412, 9.268, 21.482], [8.666, 4.038, 17.851], [8.638, 7.939, 19.637], [1.659, 8.154, 21.767], [1.459, 0.238, 18.917], [3.552, 10.289, 17.553], [1.69, 2.68, 19.64], [8.472, 8.886, 15.782], [6.816, 10.292, 17.535], [5.19, 2.594, 19.498], [7.059, 2.53, 17.501], [3.452, 1.189, 19.116], [3.261, 6.611, 19.179], [3.265, 7.759, 17.506], [10.41, 0.241, 22.87], [8.659, 4.338, 23.296], [5.158, 4.338, 23.303], [1.691, 7.973, 19.616], [8.661, 1.532, 23.245], [1.662, 9.592, 23.294], [5.135, 7.62, 19.527], [1.842, 4.091, 15.933], [3.708, 5.003, 18.099], [10.409, 9.268, 21.48], [8.658, 9.59, 23.296], [5.159, 6.781, 23.246], [3.411, 5.488, 22.872], [10.407, 1.491, 21.285], [3.412, 0.237, 22.872], [1.656, 6.782, 23.239], [8.745, 5.42, 19.366], [1.656, 1.534, 23.242], [10.411, 1.526, 19.216], [10.435, 6.619, 19.114], [8.605, 2.659, 19.654], [6.91, 0.239, 22.872], [3.412, 4.018, 21.481], [8.658, 2.902, 21.77], [8.911, 0.225, 18.845], [6.906, 4.019, 21.482], [3.411, 1.491, 21.29], [5.16, 9.589, 23.299], [1.685, 4.019, 17.859], [6.904, 6.742, 21.29], [5.396, 8.617, 15.865], [6.907, 9.27, 21.48], [1.599, 5.459, 19.398], [10.409, 6.74, 21.286], [8.658, 8.153, 21.77], [6.908, 5.487, 22.874], [1.761, 9.156, 17.694], [5.126, 3.534, 15.629], [8.532, 9.052, 17.736], [6.528, 5.034, 18.11], [5.168, 9.049, 17.8], [1.662, 4.34, 23.296], [3.411, 6.741, 21.288], [5.163, 1.532, 23.248], [10.36, 2.742, 17.64], [8.661, 6.779, 23.24], [5.142, 3.64, 17.564], [7.044, 6.531, 19.277], [10.411, 4.016, 21.481], [5.16, 8.151, 21.771], [1.661, 2.902, 21.768], [10.41, 5.488, 22.869], [10.411, 8.147, 17.715], [6.93, 1.242, 19.062], [5.201, 10.559, 19.406], [5.159, 2.901, 21.772], [6.908, 1.493, 21.288], [10.249, 8.769, 14.323], [3.695, 0.289, 13.781], [3.872, 7.215, 12.374], [7.271, 2.834, 14.783], [3.347, 8.513, 14.795], [7.009, 7.7, 17.698], [3.33, 2.469, 17.586], [8.918, 6.518, 13.587], [7.048, 6.723, 15.492], [10.456, 5.299, 17.54], [2.773, 0.973, 12.26], [10.486, 4.996, 14.802], [1.429, 9.502, 15.81], [2.993, 2.214, 15.166], [6.818, 9.891, 15.53]]}, "run_times": ["melt and quench of 2 cells with the learned potential PET-MAD, 64 runs (159 atoms): 2,457 to 6,247 s each on 4 vCPUs (AMD EPYC, Intel Xeon).", "r²SCAN relaxation, 128 runs (159 atoms): 148 to 805 s each on 16 vCPUs (AMD EPYC, Intel Xeon).", "HSE06 single point, 4 runs (159 atoms): 485 to 818 s each on 16 vCPUs (AMD EPYC, Intel Xeon)."]}